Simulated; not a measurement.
{"formula": "CdBeO2", "space_group": "Pna2_1", "property": "relaxed structure and formation energy", "method": {"name": "r²SCAN", "program": "dft", "known_error": "On oxides and halides in our tests, it missed measured formation enthalpies by 0.07 eV per atom and volumes by 1% on average. Its competing phases and elements may have used any of our builds. Put on one zero, their energies agreed within 0.13 meV per atom in nine of ten, but about one magnetic run in fifty ended in another state."}, "notes": ["A learned potential took the relaxation's first steps, and DFT finished it. No distortion of lower symmetry was looked for, except any that an order of spins or orbitals brings, so the crystal may be unstable against one.", "The hull is built from a list of measured and predicted phases of these elements, in the same method. Most of those were relaxed by a learned potential and then loosely by DFT, which in a few left the potential's cell as it was.", "A label such as O1 counts that element's sites, in the structure's order.", "The formation energy is relative to hcp Cd, hcp Be and O₂ molecules.", "Our list of phases has no other structure of this formula, so none was compared.", "The gap of an oxide of Zn, Cd, In or tetravalent Sn in r²SCAN is often half the real one."], "structure": {"cell": {"a": 5.225, "b": 6.414, "c": 5.013}, "sites": [["Cd", "4a", 0.0908, 0.1221, 0], ["Be", "4a", 0.0632, 0.6252, 0.0069], ["O", "4a", 0.0272, 0.5759, 0.3282], ["O", "4a", 0.1252, 0.1712, 0.4382]], "relaxed_in": "r²SCAN", "before_relaxation": {"source": "a calculated one from the Alexandria database", "space_group": "Pna2_1", "cell": {"a": 5.298, "b": 6.484, "c": 5.072}, "sites": [["Cd", "4a", 0.0904, 0.1225, 0], ["Be", "4a", 0.0624, 0.6249, 0.0071], ["O", "4a", 0.0278, 0.5747, 0.3272], ["O", "4a", 0.127, 0.1722, 0.4393]]}}, "values": {"formation_energy_eV_per_atom": -2.028, "energy_above_hull_meV_per_atom": 90, "cohesive_energy_eV_per_atom": 4.67, "band_gap_eV": 1.91, "gap_is_direct": false, "least_direct_gap_eV": 2.11, "density_g_per_cm3": 6.07, "volume_Å3_per_atom": 10.5, "magnetic_order": "none", "dimensions_of_bonding": 3, "is_polar": true, "nearest_neighbours_Å": {"Be–O": 1.64, "Cd–O": 2.19}, "neighbours": {"Cd": "6 O (4 at 2.19 to 2.23 and 2 at 2.84 to 3.09 Å), 8 Be at 2.93 to 3.23 Å and 4 Cd (2 at 3.09 and 2 at 3.10 Å) [3 more O at 3.27 to 3.36 Å]", "Be": "4 O at 1.64 to 1.69 Å [BeO₄ tetrahedron, angles 106 to 113°]", "O1": "2 Be at 1.64 and 1.65 Å (136° apart) and 2 Cd at 2.19 and 2.21 Å", "O2": "2 Be at 1.67 and 1.69 Å (131° apart) and 3 Cd (1 at 2.22, 1 at 2.23 and 1 at 2.84 Å)"}, "shortest_distances_of_other_pairs_Å": {"Be–Be": 3.05}, "lowest_mixture_of_other_formulas": [{"formula": "BeO", "space_group": "P6_3mc", "share_of_atoms": 0.5, "formation_energy_eV_per_atom": -2.978, "structure_is_from": "the Materials Project"}, {"formula": "CdO", "space_group": "Fm-3m", "share_of_atoms": 0.5, "formation_energy_eV_per_atom": -1.257, "structure_is_from": "the Materials Project"}], "energy_above_that_mixture_meV_per_atom": 90}, "notes_on_the_results": {"notes": ["Through its 6 O, Cd shares edges with 2 Cd and 4 Be, and corners with 8 Cd (Cd–O–Cd 89 to 163°) and 4 Be. Through its 4 O, Be shares edges with 4 Cd, and corners with 4 Cd and 4 Be (Be–O–Be 131 to 136°).", "No moments survive from a start with parallel spins.", "The band gap is indirect, from the zone-boundary point k = (0, 0.5, 0.5) to Γ. The least direct gap lies at Γ. Here k is in the reciprocal axes of the conventional cell."]}, "run_times": {"relaxation_and_ground_state": ["The learned potential PET-MAD, first guess at the structure, which DFT may not use (16 atoms): 11 s on 4 vCPUs (AMD EPYC).", "r²SCAN single point, 2 runs (16 atoms): 23 s (72 k-points, spin-polarised) and 25 s (240 k-points) on 4 vCPUs (AMD EPYC).", "r²SCAN relaxation (16 atoms, 72 k-points, 4 steps): 17 s on 4 vCPUs (AMD EPYC).", "r²SCAN single point with band energies (16 atoms, 72 k-points, bands at 93 k-points): 9 s on 16 vCPUs (AMD EPYC).", "r²SCAN single point with band energies (16 atoms, 72 k-points, bands at 15 k-points): 16 s on 4 vCPUs (AMD EPYC).", "Together these used 8.5 vCPU-minutes."]}}